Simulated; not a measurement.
{"series": "Core levels of the products of the adsorption of SiF2 on Si(100)", "what_changes": "how the surface is ended", "about": "These values are gathered from the members' own records, and the series may have further members that aren't given here. A pair of members is compared in the methods that have both. The methods disagree on it if two put it in opposite orders, each by more than any stated margin, and it's otherwise too close to tell if one is within that margin. Signs are counted likewise. A percentage is null where the mean size is within the margin. Agreement between methods doesn't show that they're right.", "quantities": [{"quantity": "Si 2p3/2 binding energy from the clean face's vacuum level, in eV", "methods_and_checks": ["Plane-wave PAW DFT in VASP 6.6.1, as the difference of total energies with and without a core hole, corrected on a surface for the hole's periodic images. Each functional takes the same structure, which r²SCAN+rVV10 in our DFT code relaxed, mostly from a learned potential's proposal. Each element's binding energies are tied to one measured line, so the functionals' agreement on their size shows little, and it's their changes between members that test them. The runs have a frozen core, and on our test molecules r²SCAN's 2p shifts of Al, Si, P and S were on average 6 to 7% larger than all-electron PySCF's, by up to 0.6 eV, and some metals' were off by as large a share or more. A small shift whose initial- and final-state parts nearly cancel can be off by a larger one. A member with unlike atoms of an element gives the sort that its note names. Unless the quantity names an element, that atom can be of another element from one member to the next, as the one that binds comes first. Outside metals each face has its own zero, its vacuum level, so a change of binding energy between faces includes that of their potentials, and spectra wouldn't show it as it stands. Members can differ in their site and coverage, and their own records have the known errors."], "members": [{"member": "Si(100)-(2×1), with one Cl on each dimer atom", "note": "2p3/2 of Si in F2Si, bonded to 2 F, and to Cl and Si of the surface; its sort is unchecked against measurements", "r²SCAN": 108.07, "HSE06": 108.19, "PBEsol": 107.84}, {"member": "Si(100)-(2×1), with one H on each dimer atom", "note": "2p3/2 of Si in F2Si, bonded to 2 F, and to 2 Si of the surface; its sort is unchecked against measurements", "r²SCAN": 106.29, "HSE06": 106.34, "PBEsol": 106.19}, {"member": "Si(100)-(2×1), with one OH and one H on each dimer, and every OH on the same side of the row", "note": "2p3/2 of Si in F2Si, bonded to 2 F, and to O and Si of the surface; its sort is unchecked against measurements", "r²SCAN": 106.76, "HSE06": 106.85, "PBEsol": 106.58}], "agreement": {"margin": 0.1, "all methods": {"on_each_member's_sign": {"agree": 3, "disagree": 0}, "on_each_pair's_order": {"agree": 3, "disagree": 0}}, "HSE06 against r²SCAN": {"on_each_member's_sign": {"agree": 3, "disagree": 0}, "on_each_pair's_order": {"agree": 3, "disagree": 0}, "mean_difference": 0.0867, "mean_absolute_difference_as_percent_of_the_mean_size": 0.1, "mean_absolute_difference_in_changes_between_members_as_percent_of_their_mean_size": 3.9}, "PBEsol against r²SCAN": {"on_each_member's_sign": {"agree": 3, "disagree": 0}, "on_each_pair's_order": {"agree": 3, "disagree": 0}, "mean_difference": -0.17, "mean_absolute_difference_as_percent_of_the_mean_size": 0.2, "mean_absolute_difference_in_changes_between_members_as_percent_of_their_mean_size": 7.3}}}, {"quantity": "shift from free SiF2's Si bonded to 2 F, in eV", "methods_and_checks": ["Plane-wave PAW DFT in VASP 6.6.1, as the difference of total energies with and without a core hole, corrected on a surface for the hole's periodic images. Each functional takes the same structure, which r²SCAN+rVV10 in our DFT code relaxed, mostly from a learned potential's proposal. Each element's binding energies are tied to one measured line, so the functionals' agreement on their size shows little, and it's their changes between members that test them. The runs have a frozen core, and on our test molecules r²SCAN's 2p shifts of Al, Si, P and S were on average 6 to 7% larger than all-electron PySCF's, by up to 0.6 eV, and some metals' were off by as large a share or more. A small shift whose initial- and final-state parts nearly cancel can be off by a larger one. A member with unlike atoms of an element gives the sort that its note names. Unless the quantity names an element, that atom can be of another element from one member to the next, as the one that binds comes first. Outside metals each face has its own zero, its vacuum level, so a change of binding energy between faces includes that of their potentials, and spectra wouldn't show it as it stands. Members can differ in their site and coverage, and their own records have the known errors."], "members": [{"member": "Si(100)-(2×1), with one Cl on each dimer atom", "note": "2p3/2 of Si in F2Si, bonded to 2 F, and to Cl and Si of the surface; counted from free SiF2's Si bonded to 2 F; its sort is unchecked against measurements", "r²SCAN": -2.13, "HSE06": -2.16, "PBEsol": -2.35}, {"member": "Si(100)-(2×1), with one H on each dimer atom", "note": "2p3/2 of Si in F2Si, bonded to 2 F, and to 2 Si of the surface; counted from free SiF2's Si bonded to 2 F; its sort is unchecked against measurements", "r²SCAN": -3.92, "HSE06": -4.01, "PBEsol": -4.0}, {"member": "Si(100)-(2×1), with one OH and one H on each dimer, and every OH on the same side of the row", "note": "2p3/2 of Si in F2Si, bonded to 2 F, and to O and Si of the surface; counted from free SiF2's Si bonded to 2 F; its sort is unchecked against measurements", "r²SCAN": -3.45, "HSE06": -3.5, "PBEsol": -3.61}], "agreement": {"margin": 0.1, "all methods": {"on_each_member's_sign": {"agree": 3, "disagree": 0}, "on_each_pair's_order": {"agree": 3, "disagree": 0}}, "HSE06 against r²SCAN": {"on_each_member's_sign": {"agree": 3, "disagree": 0}, "on_each_pair's_order": {"agree": 3, "disagree": 0}, "mean_difference": -0.0567, "mean_absolute_difference_as_percent_of_the_mean_size": 1.8, "mean_absolute_difference_in_changes_between_members_as_percent_of_their_mean_size": 3.4}, "PBEsol against r²SCAN": {"on_each_member's_sign": {"agree": 3, "disagree": 0}, "on_each_pair's_order": {"agree": 3, "disagree": 0}, "mean_difference": -0.153, "mean_absolute_difference_as_percent_of_the_mean_size": 4.8, "mean_absolute_difference_in_changes_between_members_as_percent_of_their_mean_size": 7.8}}}, {"quantity": "F 1s binding energy from the clean face's vacuum level, in eV", "methods_and_checks": ["Plane-wave PAW DFT in VASP 6.6.1, as the difference of total energies with and without a core hole, corrected on a surface for the hole's periodic images. Each functional takes the same structure, which r²SCAN+rVV10 in our DFT code relaxed, mostly from a learned potential's proposal. Each element's binding energies are tied to one measured line, so the functionals' agreement on their size shows little, and it's their changes between members that test them. The runs have a frozen core, and on our test molecules r²SCAN's 2p shifts of Al, Si, P and S were on average 6 to 7% larger than all-electron PySCF's, by up to 0.6 eV, and some metals' were off by as large a share or more. A small shift whose initial- and final-state parts nearly cancel can be off by a larger one. A member with unlike atoms of an element gives the sort that its note names. Unless the quantity names an element, that atom can be of another element from one member to the next, as the one that binds comes first. Outside metals each face has its own zero, its vacuum level, so a change of binding energy between faces includes that of their potentials, and spectra wouldn't show it as it stands. Members can differ in their site and coverage, and their own records have the known errors."], "members": [{"member": "Si(100)-(2×1), with one Cl on each dimer atom", "note": "1s of F in F2Si, bonded to Si; its sort is unchecked against measurements", "r²SCAN": 691.73, "HSE06": 691.69, "PBEsol": 691.63}, {"member": "Si(100)-(2×1), with one H on each dimer atom", "note": "1s of F in F2Si, bonded to Si; its sort is unchecked against measurements", "r²SCAN": 690.79, "HSE06": 690.67, "PBEsol": 690.69}, {"member": "Si(100)-(2×1), with one OH and one H on each dimer, and every OH on the same side of the row", "note": "1s of F in F2Si, bonded to Si; its sort is unchecked against measurements", "r²SCAN": 690.75, "HSE06": 690.7, "PBEsol": 690.66}], "agreement": {"margin": 0.1, "all methods": {"on_each_member's_sign": {"agree": 3, "disagree": 0}, "on_each_pair's_order": {"agree": 2, "disagree": 0, "too_close_to_tell": 1}}, "HSE06 against r²SCAN": {"on_each_member's_sign": {"agree": 3, "disagree": 0}, "on_each_pair's_order": {"agree": 2, "disagree": 0, "too_close_to_tell": 1}, "mean_difference": -0.07, "mean_absolute_difference_as_percent_of_the_mean_size": 0.0, "mean_absolute_difference_in_changes_between_members_as_percent_of_their_mean_size": 8.2}, "PBEsol against r²SCAN": {"on_each_member's_sign": {"agree": 3, "disagree": 0}, "on_each_pair's_order": {"agree": 2, "disagree": 0, "too_close_to_tell": 1}, "mean_difference": -0.0967, "mean_absolute_difference_as_percent_of_the_mean_size": 0.0, "mean_absolute_difference_in_changes_between_members_as_percent_of_their_mean_size": 1.0}}}, {"quantity": "shift from free SiF2's F bonded to Si, in eV", "methods_and_checks": ["Plane-wave PAW DFT in VASP 6.6.1, as the difference of total energies with and without a core hole, corrected on a surface for the hole's periodic images. Each functional takes the same structure, which r²SCAN+rVV10 in our DFT code relaxed, mostly from a learned potential's proposal. Each element's binding energies are tied to one measured line, so the functionals' agreement on their size shows little, and it's their changes between members that test them. The runs have a frozen core, and on our test molecules r²SCAN's 2p shifts of Al, Si, P and S were on average 6 to 7% larger than all-electron PySCF's, by up to 0.6 eV, and some metals' were off by as large a share or more. A small shift whose initial- and final-state parts nearly cancel can be off by a larger one. A member with unlike atoms of an element gives the sort that its note names. Unless the quantity names an element, that atom can be of another element from one member to the next, as the one that binds comes first. Outside metals each face has its own zero, its vacuum level, so a change of binding energy between faces includes that of their potentials, and spectra wouldn't show it as it stands. Members can differ in their site and coverage, and their own records have the known errors."], "members": [{"member": "Si(100)-(2×1), with one Cl on each dimer atom", "note": "1s of F in F2Si, bonded to Si; counted from free SiF2's F bonded to Si; its sort is unchecked against measurements", "r²SCAN": -1.48, "HSE06": -1.42, "PBEsol": -1.59}, {"member": "Si(100)-(2×1), with one H on each dimer atom", "note": "1s of F in F2Si, bonded to Si; counted from free SiF2's F bonded to Si; its sort is unchecked against measurements", "r²SCAN": -2.43, "HSE06": -2.44, "PBEsol": -2.52}, {"member": "Si(100)-(2×1), with one OH and one H on each dimer, and every OH on the same side of the row", "note": "1s of F in F2Si, bonded to Si; counted from free SiF2's F bonded to Si; its sort is unchecked against measurements", "r²SCAN": -2.47, "HSE06": -2.41, "PBEsol": -2.55}], "agreement": {"margin": 0.1, "all methods": {"on_each_member's_sign": {"agree": 3, "disagree": 0}, "on_each_pair's_order": {"agree": 2, "disagree": 0, "too_close_to_tell": 1}}, "HSE06 against r²SCAN": {"on_each_member's_sign": {"agree": 3, "disagree": 0}, "on_each_pair's_order": {"agree": 2, "disagree": 0, "too_close_to_tell": 1}, "mean_difference": 0.0367, "mean_absolute_difference_as_percent_of_the_mean_size": 2.0, "mean_absolute_difference_in_changes_between_members_as_percent_of_their_mean_size": 7.1}, "PBEsol against r²SCAN": {"on_each_member's_sign": {"agree": 3, "disagree": 0}, "on_each_pair's_order": {"agree": 2, "disagree": 0, "too_close_to_tell": 1}, "mean_difference": -0.0933, "mean_absolute_difference_as_percent_of_the_mean_size": 4.4, "mean_absolute_difference_in_changes_between_members_as_percent_of_their_mean_size": 3.0}}}, {"quantity": "shift from the substrate's own line, of a surface atom that the species has changed, in eV", "methods_and_checks": ["Plane-wave PAW DFT in VASP 6.6.1, as the difference of total energies with and without a core hole, corrected on a surface for the hole's periodic images. Each functional takes the same structure, which r²SCAN+rVV10 in our DFT code relaxed, mostly from a learned potential's proposal. Each element's binding energies are tied to one measured line, so the functionals' agreement on their size shows little, and it's their changes between members that test them. The runs have a frozen core, and on our test molecules r²SCAN's 2p shifts of Al, Si, P and S were on average 6 to 7% larger than all-electron PySCF's, by up to 0.6 eV, and some metals' were off by as large a share or more. A small shift whose initial- and final-state parts nearly cancel can be off by a larger one. A member with unlike atoms of an element gives the sort that its note names. Unless the quantity names an element, that atom can be of another element from one member to the next, as the one that binds comes first. Outside metals each face has its own zero, its vacuum level, so a change of binding energy between faces includes that of their potentials, and spectra wouldn't show it as it stands. Members can differ in their site and coverage, and their own records have the known errors."], "members": [{"member": "Si(100)-(2×1), with one Cl on each dimer atom", "note": "2p3/2 of surface Si bonded to 3 Si, and to Si of the species; its sort is unchecked against measurements", "r²SCAN": 0.1, "HSE06": 0.13, "PBEsol": 0.11}, {"member": "Si(100)-(2×1), with one H on each dimer atom", "note": "2p3/2 of surface Si bonded to H and 2 Si, and to Si of the species; its sort is unchecked against measurements", "r²SCAN": 0.25, "HSE06": 0.25, "PBEsol": 0.2}, {"member": "Si(100)-(2×1), with one OH and one H on each dimer, and every OH on the same side of the row", "note": "2p3/2 of surface Si bonded to 3 Si, and to Si of the species; its sort is unchecked against measurements", "r²SCAN": 0.12, "HSE06": 0.14, "PBEsol": 0.12}], "agreement": {"margin": 0.1, "all methods": {"on_each_member's_sign": {"agree": 2, "disagree": 0, "too_close_to_tell": 1}, "on_each_pair's_order": {"agree": 0, "disagree": 0, "too_close_to_tell": 3}}, "HSE06 against r²SCAN": {"on_each_member's_sign": {"agree": 2, "disagree": 0, "too_close_to_tell": 1}, "on_each_pair's_order": {"agree": 2, "disagree": 0, "too_close_to_tell": 1}, "mean_difference": 0.0167, "mean_absolute_difference_as_percent_of_the_mean_size": 10.6, "mean_absolute_difference_in_changes_between_members_as_percent_of_their_mean_size": null}, "PBEsol against r²SCAN": {"on_each_member's_sign": {"agree": 2, "disagree": 0, "too_close_to_tell": 1}, "on_each_pair's_order": {"agree": 0, "disagree": 0, "too_close_to_tell": 3}, "mean_difference": -0.0133, "mean_absolute_difference_as_percent_of_the_mean_size": 12.8, "mean_absolute_difference_in_changes_between_members_as_percent_of_their_mean_size": null}}}]}